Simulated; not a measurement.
{"material": "amorphous SiO₂/largely crystalline HfO₂ with an oxide layer of 75% Pa and 25% Eu", "family": "dipole layers between amorphous silica and largely crystalline hafnia", "design": {"dopant": "Pa", "codopant": "Eu", "share": 25}, "added_cations_1e14_per_cm2": {"Eu": 1.81, "Pa": 5.44}, "method": "Learned potentials made this structure. NEP89 quenched the two films, and PET-MAD relaxed them, and then, with every mass set to 25 u, melted the middle of the stack at 5000 K, held it at 3200 K for 4.5 ps, cooled it to 1400 K in 9 ps and then to 100 K, and relaxed it. r²SCAN in VASP at 420 eV (PAW, Γ point, dipole correction) then relaxed it for up to 12 steps, towards 0.12 eV/Å. Atoms tagged 0 stayed where the potentials put them, and those tagged 2 moved as one body. A threshold shift is the vacuum step of a blank, which is the same stack with a layer of HfO₂, less this stack's. The learned potential is poor for open 4f shells, so it melted Y in place of Eu, and only the DFT relaxation tells the two apart. There Eu is trivalent, with its 4f electrons held in the core, so their levels are left out of the gap. Our DFT code has no PAW file of Eu, Gd or Yb with 4f in the core, so VASP calculated these cells. The undoped ones are our DFT code's.", "check_against_measurements": "This method missed its check: for six elements, differences between mean shifts were 0.32 V off, where 0.25 was allowed and predicting no change gives 0.44. That supports a large change's direction, and not its size. The other quantities are unchecked. No measured shift was compared for Eu. No measured shift was compared for Pa.", "limits": "There is no silicon channel, gate metal or fixed charge, and the layer was put at the interface by hand. The potentials have no explicit long-range electrostatics. PET-MAD's energies favour large dipoles more than r²SCAN's do, so it probably exaggerates differences between layers. The slab's free faces can set its gap. The melt's height is fixed by an assumed volume for each oxide, which the added thickness mostly repeats.", "note": "This is one small glass. Its step scatters from glass to glass by 0.6 to 1.2 V, depending on the layer, so only the mean of many is a prediction. A state's shares are of its weight inside VASP's PAW spheres, and another division would give other shares.", "zero_of_the_shifts": "The blank only adds HfO₂ to HfO₂, which should shift nothing, yet its vacuum step lies 0.26 ± 0.05 V from that of the stack with no layer, for an unknown cause. So the zero of these shifts is unsure by about that much, and those from the blank were mostly more negative than the measured ones.", "threshold_shift_of_all_cells_V": {"mean": -0.34, "standard_error": 0.055, "cells": 128, "mean_from_the_stack_with_no_layer": -0.075}, "r2SCAN": {"vacuum_step_hafnia_less_silica_eV": -1.182, "slab_gap_eV": 2.731, "highest_filled_state_shares": {"Si": 0.0, "O": 0.92, "Hf": 0.08, "Pa": 0.0, "Eu": 0.0}, "lowest_empty_state_shares": {"Si": 0.0, "O": 0.02, "Hf": 0.01, "Pa": 0.97, "Eu": 0.0}, "threshold_shift_V": 0.022, "largest_force_left_eV_per_angstrom": 0.074, "dopants": {"Eu": {"effective_coordination_number": 5.75, "oxygen_bond_angstrom": 2.308, "share_of_its_oxygens_on_Si": 0.6, "share_of_its_oxygens_on_Hf": 0.3}, "Pa": {"effective_coordination_number": 5.93, "oxygen_bond_angstrom": 2.206, "share_of_its_oxygens_on_Si": 0.24, "share_of_its_oxygens_on_Hf": 0.67}}, "Si_O_Si_bridges": 42, "oxygens_on_one_Si": 12, "O_O_bonds": 0}, "structure_from_the_learned_potentials": {"cell_angstrom": [10.5, 10.5, 30.0], "elements": "Si Si O O Si O Si O Si Si O O O O O O Si O O Si O O Si O O O O O Si O O O O Si O O Si Si O O Si O Si Si O O Si Si O O O O O O Si O O O O O O O Si O O Si O Si Si O O Si O O O O O O Hf O Hf O O O Hf O O O O O O O Hf O O Hf O O O Hf O Hf Hf Hf Hf O Hf O Hf Hf O Hf O O O O O Hf O O Hf Hf O O Hf Hf O O O O O O O O O Hf Hf O O O Hf O Hf Hf O O O Pa Pa O O O O Pa Pa O Pa Pa O Eu O O O O O Eu O O O O", "tags": "01010000111000011101111001001111111001100001110001010110001110011110111022211112211121111122122211112122122121122121211221212111121112221121111211111111111111111111111111", "positions_angstrom": [[4.026, 0.804, 6.127], [0.438, 8.343, 14.583], [7.85, 9.579, 5.281], [7.419, 6.784, 9.817], [6.425, 9.243, 6.039], [7.815, 1.216, 8.495], [9.622, 6.257, 5.956], [5.628, 2.714, 8.774], [4.193, 8.024, 11.486], [2.523, 2.572, 10.796], [1.922, 9.546, 9.015], [0.784, 2.546, 5.436], [5.471, 4.987, 5.487], [0.204, 5.222, 5.256], [9.85, 6.064, 7.575], [5.424, 6.962, 11.62], [7.199, 2.544, 9.258], [1.292, 8.313, 11.112], [6.724, 6.075, 7.548], [6.959, 5.498, 9.016], [0.06, 4.536, 9.851], [3.531, 3.664, 10.202], [0.18, 4.44, 11.532], [9.876, 7.841, 5.609], [8.093, 5.905, 5.447], [9.556, 7.227, 10.809], [2.8, 4.302, 5.375], [1.184, 4.244, 7.449], [8.141, 7.956, 10.623], [7.403, 2.282, 10.844], [1.396, 6.672, 8.908], [1.987, 1.734, 9.528], [6.0, 4.62, 15.033], [4.644, 3.97, 9.072], [5.534, 5.134, 9.693], [3.598, 0.368, 7.66], [8.024, 10.09, 8.404], [1.982, 8.041, 9.648], [4.62, 9.618, 11.5], [4.524, 2.376, 5.971], [1.084, 0.961, 5.739], [5.212, 10.276, 5.655], [9.383, 9.387, 5.851], [6.768, 2.527, 12.316], [0.947, 5.827, 11.993], [3.185, 1.466, 11.816], [1.238, 4.073, 5.837], [2.177, 0.593, 8.449], [4.113, 4.438, 7.628], [2.167, 1.817, 18.062], [6.049, 7.687, 5.64], [9.658, 8.622, 15.53], [2.629, 0.649, 5.258], [8.21, 9.366, 9.817], [4.394, 0.427, 12.422], [6.734, 9.429, 7.641], [9.28, 9.691, 7.456], [1.032, 0.646, 7.327], [7.793, 4.059, 8.937], [1.357, 3.229, 11.696], [7.593, 6.205, 13.652], [10.432, 10.447, 5.158], [4.257, 4.004, 6.07], [10.397, 4.938, 15.109], [3.358, 6.571, 16.51], [0.284, 7.287, 11.823], [3.337, 4.903, 13.914], [0.467, 5.274, 8.469], [8.929, 1.187, 13.928], [7.546, 8.362, 12.058], [10.155, 7.892, 13.213], [6.55, 6.152, 5.954], [5.532, 9.817, 24.03], [7.998, 8.398, 22.688], [2.982, 9.941, 24.144], [6.634, 6.662, 20.373], [9.422, 4.234, 12.452], [0.333, 1.192, 22.218], [0.421, 2.002, 16.91], [0.005, 9.968, 24.187], [9.834, 1.394, 23.834], [9.376, 3.056, 20.14], [0.157, 8.176, 22.031], [9.391, 1.167, 18.124], [9.601, 4.731, 23.701], [1.3, 9.823, 20.278], [4.268, 2.975, 20.492], [6.973, 2.874, 20.357], [4.461, 0.138, 19.001], [0.274, 4.847, 22.067], [3.093, 6.598, 24.071], [8.022, 4.546, 22.517], [5.592, 1.491, 20.072], [0.597, 3.057, 23.98], [8.466, 6.424, 24.162], [6.753, 10.002, 22.461], [1.73, 3.285, 20.319], [9.445, 1.227, 15.498], [5.484, 5.012, 22.039], [5.552, 3.118, 16.349], [5.561, 1.342, 22.225], [5.518, 8.379, 19.95], [4.237, 8.28, 23.582], [1.927, 3.053, 22.455], [9.166, 9.986, 17.038], [2.75, 8.307, 22.168], [1.638, 10.004, 22.537], [7.352, 9.607, 16.215], [4.289, 1.094, 23.834], [2.817, 6.647, 18.411], [6.311, 8.189, 18.145], [9.659, 8.073, 23.739], [0.406, 6.484, 24.043], [5.444, 8.29, 21.983], [2.827, 4.845, 22.227], [1.461, 6.53, 20.294], [5.814, 1.784, 24.842], [5.838, 4.585, 20.049], [6.534, 10.078, 20.499], [8.684, 3.004, 24.543], [6.963, 6.372, 22.644], [8.126, 2.738, 18.513], [8.072, 0.914, 23.113], [8.011, 10.37, 13.733], [4.356, 4.981, 23.736], [7.836, 6.791, 18.288], [3.39, 7.622, 12.827], [1.368, 9.63, 14.375], [6.827, 1.036, 18.333], [3.513, 3.058, 23.905], [1.453, 2.672, 15.305], [5.572, 7.802, 14.484], [9.987, 3.61, 17.712], [5.585, 6.81, 24.018], [2.767, 1.189, 22.313], [1.72, 6.508, 22.473], [5.716, 10.302, 17.154], [3.653, 8.199, 19.403], [6.045, 4.337, 24.522], [7.364, 4.844, 18.689], [3.22, 3.455, 18.766], [0.762, 10.402, 17.012], [0.15, 8.096, 19.838], [6.874, 2.851, 23.603], [9.095, 8.649, 18.544], [3.763, 9.579, 16.77], [5.308, 3.08, 18.364], [2.416, 10.068, 18.382], [0.093, 4.548, 19.77], [9.394, 6.43, 19.632], [3.623, 3.779, 16.623], [4.17, 5.362, 19.206], [5.334, 1.257, 15.907], [2.12, 4.967, 15.538], [7.644, 8.372, 14.149], [5.707, 1.322, 12.522], [5.308, 5.77, 13.327], [8.429, 4.66, 14.914], [3.713, 0.05, 13.811], [3.361, 8.506, 14.814], [1.763, 4.9, 18.075], [8.149, 6.295, 16.404], [7.606, 3.24, 16.523], [6.031, 3.952, 12.384], [10.186, 1.216, 12.973], [1.66, 1.195, 13.677], [1.454, 7.183, 15.016], [7.821, 2.416, 13.605], [3.528, 7.726, 10.037], [1.312, 8.061, 18.194]]}, "structure_after_r2SCAN": {"cell_angstrom": [10.5, 10.5, 30.0], "elements": "Si Si O O Si O Si O Si Si O O O O O O Si O O Si O O Si O O O O O Si O O O O Si O O Si Si O O Si O Si Si O O Si Si O O O O O O Si O O O O O O O Si O O Si O Si Si O O Si O O O O O O Hf O Hf O O O Hf O O O O O O O Hf O O Hf O O O Hf O Hf Hf Hf Hf O Hf O Hf Hf O Hf O O O O O Hf O O Hf Hf O O Hf Hf O O O O O O O O O Hf Hf O O O Hf O Hf Hf O O O Pa Pa O O O O Pa Pa O Pa Pa O Eu O O O O O Eu O O O O", "tags": "01010000111000011101111001001111111001100001110001010110001110011110111022211112211121111122122211112122122121122121211221212111121112221121111211111111111111111111111111", "positions_angstrom": [[4.026, 0.804, 6.127], [0.608, 8.339, 14.561], [7.85, 9.579, 5.281], [7.6, 6.712, 9.821], [6.425, 9.243, 6.039], [7.815, 1.216, 8.495], [9.622, 6.257, 5.956], [5.628, 2.714, 8.774], [4.321, 8.011, 11.369], [2.587, 2.572, 10.772], [1.942, 9.537, 9.001], [0.784, 2.546, 5.436], [5.471, 4.987, 5.487], [0.204, 5.222, 5.256], [9.85, 6.064, 7.575], [5.587, 6.99, 11.499], [7.221, 2.555, 9.213], [1.481, 8.312, 11.13], [6.724, 6.075, 7.548], [7.023, 5.494, 8.995], [0.079, 4.539, 9.872], [3.547, 3.697, 10.171], [0.284, 4.445, 11.536], [9.876, 7.841, 5.609], [8.093, 5.905, 5.447], [9.707, 7.342, 10.76], [2.8, 4.302, 5.375], [1.184, 4.244, 7.449], [8.225, 7.95, 10.626], [7.526, 2.332, 10.79], [1.42, 6.662, 8.902], [2.0, 1.729, 9.537], [6.244, 4.61, 14.923], [4.677, 3.994, 9.06], [5.604, 5.128, 9.689], [3.598, 0.368, 7.66], [8.024, 10.09, 8.404], [2.059, 8.028, 9.607], [4.679, 9.623, 11.37], [4.524, 2.376, 5.971], [1.084, 0.961, 5.739], [5.212, 10.276, 5.655], [9.383, 9.387, 5.851], [6.882, 2.5, 12.259], [1.047, 5.842, 11.944], [3.316, 1.49, 11.769], [1.238, 4.073, 5.837], [2.177, 0.593, 8.449], [4.113, 4.438, 7.628], [2.33, 1.908, 18.026], [6.049, 7.687, 5.64], [9.851, 8.658, 15.524], [2.629, 0.649, 5.258], [8.183, 9.36, 9.82], [4.509, 0.415, 12.328], [6.734, 9.429, 7.641], [9.28, 9.691, 7.456], [1.032, 0.646, 7.327], [7.83, 4.049, 8.849], [1.448, 3.239, 11.705], [7.733, 6.178, 13.591], [10.432, 10.447, 5.158], [4.257, 4.004, 6.07], [10.552, 4.958, 15.183], [3.498, 6.65, 16.552], [0.417, 7.318, 11.789], [3.571, 5.036, 14.001], [0.467, 5.274, 8.469], [9.108, 1.166, 13.817], [7.693, 8.316, 12.101], [10.297, 7.876, 13.207], [6.55, 6.152, 5.954], [5.753, 9.88, 23.958], [8.218, 8.46, 22.615], [3.203, 10.003, 24.071], [6.895, 6.722, 20.334], [9.575, 4.264, 12.554], [0.567, 1.255, 22.157], [0.612, 2.07, 16.87], [0.226, 10.031, 24.114], [10.054, 1.456, 23.761], [9.566, 3.149, 20.082], [0.367, 8.228, 21.952], [9.553, 1.25, 18.0], [9.822, 4.794, 23.628], [1.53, 9.866, 20.212], [4.482, 3.026, 20.418], [7.173, 2.961, 20.284], [4.666, 0.282, 18.907], [0.49, 4.923, 21.986], [3.314, 6.661, 23.998], [8.243, 4.608, 22.444], [5.816, 1.561, 20.02], [0.818, 3.12, 23.907], [8.687, 6.486, 24.089], [6.974, 10.065, 22.388], [1.953, 3.38, 20.26], [9.71, 1.292, 15.358], [5.714, 5.071, 21.97], [5.751, 3.213, 16.3], [5.782, 1.404, 22.152], [5.783, 8.418, 19.899], [4.458, 8.343, 23.509], [2.148, 3.116, 22.382], [9.369, 10.052, 16.978], [2.97, 8.37, 22.095], [1.859, 10.066, 22.464], [7.543, 9.688, 16.169], [4.51, 1.156, 23.762], [3.021, 6.735, 18.463], [6.55, 8.229, 18.09], [9.88, 8.135, 23.666], [0.627, 6.546, 23.97], [5.662, 8.359, 21.916], [3.048, 4.908, 22.154], [1.684, 6.612, 20.227], [6.035, 1.847, 24.769], [6.06, 4.657, 19.986], [6.74, 10.133, 20.424], [8.905, 3.066, 24.47], [7.184, 6.435, 22.571], [8.328, 2.816, 18.457], [8.293, 0.976, 23.04], [8.247, 10.306, 13.699], [4.577, 5.044, 23.663], [8.065, 6.848, 18.162], [3.603, 7.57, 12.755], [1.536, 9.615, 14.333], [7.031, 1.13, 18.284], [3.734, 3.12, 23.832], [1.665, 2.778, 15.298], [5.798, 7.771, 14.424], [10.202, 3.672, 17.686], [5.806, 6.872, 23.945], [2.988, 1.252, 22.24], [1.941, 6.57, 22.4], [5.923, 10.41, 17.117], [3.921, 8.305, 19.324], [6.266, 4.399, 24.449], [7.554, 4.936, 18.589], [3.447, 3.52, 18.714], [0.962, 10.5, 16.968], [0.356, 8.173, 19.769], [7.095, 2.913, 23.53], [9.312, 8.749, 18.49], [3.991, 9.668, 16.735], [5.536, 3.186, 18.311], [2.644, 10.166, 18.334], [0.32, 4.613, 19.696], [9.67, 6.488, 19.431], [3.829, 3.84, 16.607], [4.367, 5.425, 19.188], [5.538, 1.353, 15.877], [2.266, 5.029, 15.596], [7.842, 8.338, 14.193], [5.854, 1.265, 12.409], [5.467, 5.794, 13.211], [8.604, 4.65, 14.802], [3.888, 0.036, 13.742], [3.571, 8.479, 14.806], [1.979, 4.966, 18.026], [8.321, 6.408, 16.259], [7.808, 3.299, 16.467], [6.128, 3.917, 12.359], [10.328, 1.19, 12.808], [1.792, 1.232, 13.673], [1.61, 7.162, 14.984], [7.964, 2.369, 13.522], [3.621, 7.699, 9.936], [1.55, 8.18, 18.157]]}, "run_times": ["melt and quench of 2 cells with the learned potential PET-MAD, 64 runs (170 atoms): 2,748 to 5,863 s each on 4 vCPUs (AMD EPYC, Intel Xeon).", "r²SCAN relaxation in VASP, 128 runs (170 atoms): 1,240 to 6,112 s each on 16 vCPUs (AMD EPYC, Intel Xeon).", "HSE06 single point in VASP, 4 runs (170 atoms): 1,778 to 3,280 s each on 16 vCPUs (AMD EPYC)."]}